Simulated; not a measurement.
{"formula": "MnPtAu6", "space_group": "C2/m", "property": "electric field gradients and quadrupole couplings", "method": {"name": "r²SCAN", "program": "dft", "known_error": "These runs use the DFT code's usual PAW data, as the ground state did."}, "notes": ["The gradients are for atoms at rest. Vzz is the tensor's principal value of largest size. A coupling is the size of eQVzz/h, for the isotope's tabulated quadrupole moment Q (Stone, IAEA, INDC(NDS)-0833, 2021). A site's number counts its element's sites in the structure's order.", "Spin–orbit coupling is left out, which can move the gradients at and beside Pt and Au. In our tests it moved some heavy elements' by next to nothing, and Bi's in Bi₂Se₃ by over half.", "We haven't compared a gradient at Pt with measurement, so the known error doesn't cover it.", "The gradients are those of the magnetic state, whose order, uneven filling of the orbitals or slight distortion can give a site a gradient or an asymmetry that the structure's symmetry forbids. Where it makes a site's atoms differ, the largest is given. An NQR line leaves out the hyperfine field of that order, which would split it.", "The remaining notes are on the crystal's structure and ground state.", "r²SCAN can give a metal moments that are too large, or that the real one lacks, and can choose the wrong order."], "caution": "Some of these results are doubtful; see the notes after them.", "values": {"sites": {"Mn": {"Vzz_1e21_V_per_m2": 0.58, "asymmetry": 0.7, "isotope": "55Mn", "quadrupole_coupling_size_MHz": 4.66, "highest_NQR_line_MHz": 1.3}, "Pt": {"Vzz_1e21_V_per_m2": -2.1, "asymmetry": 0.49}, "Au1": {"Vzz_1e21_V_per_m2": 6.93, "asymmetry": 0.37, "Vzz_axis": "at 16° to its shortest bond (to Mn)", "isotope": "197Au", "quadrupole_coupling_size_MHz": 91.7, "highest_NQR_line_MHz": 46.9}, "Au2": {"Vzz_1e21_V_per_m2": -6.4, "asymmetry": 0.18, "Vzz_axis": "at 12° to its shortest bond (to Au)", "isotope": "197Au", "quadrupole_coupling_size_MHz": 84.7, "highest_NQR_line_MHz": 42.6}, "Au3": {"Vzz_1e21_V_per_m2": 1.16, "asymmetry": 0.17, "Vzz_axis": "at 77° to its shortest bond (to Au)", "isotope": "197Au", "quadrupole_coupling_size_MHz": 15.4, "highest_NQR_line_MHz": 7.73}}}, "structure": {"cell": {"a": 9.087, "b": 4.081, "c": 8.197, "beta": 117.06}, "sites": [["Mn", "2a", 0, 0, 0], ["Pt", "2c", 0, 0, 0.5], ["Au", "4i", 0.2479, 0, 0.3732], ["Au", "4i", 0.2511, 0, 0.8751], ["Au", "4i", 0.4991, 0, 0.2466]], "relaxed_in": "r²SCAN", "starting_structure": "a calculated one from the Alexandria database"}, "ground_state": {"method": "r²SCAN", "program": "dft", "energy_above_hull_meV_per_atom": 86, "magnetic_order": "ferromagnetic"}, "notes_on_the_results": {"notes": ["At Au3, a coarser mesh of k-points changes the gradient by 7%.", "By Löwdin's projections in the DFT code, Au1's d orbitals hold 9.74 electrons, and dxy + dx²−y² − (dxz + dyz)/2 − dz² is 0.00, with z along the axis of Vzz; Au2's d orbitals hold 9.74 electrons, and dxy + dx²−y² − (dxz + dyz)/2 − dz² is 0.00, with z along the axis of Vzz; Au3's d orbitals hold 9.74 electrons, and dxy + dx²−y² − (dxz + dyz)/2 − dz² is 0.00, with z along the axis of Vzz. These counts move charge from anions to cations, so they compare only between sites with like neighbours, and to about 0.03 electron. A positive imbalance makes Vzz more positive, but uneven p orbitals, which aren't counted, often outweigh it.", "The gradient at Pt is what is left of large parts that cancel.", "The gradient at Au1, Au2 and Au3 is less sure than the known error says. Those of linear gold(I) were 11 to 38% too small, and those of square-planar gold(III) up to 1.9 mm/s off, most of all where the measured one is near zero.", "At Mn and Pt, a coarser mesh of k-points may change the gradient by up to a quarter, or by 0.04 × 10²¹ V/m² where it is small."]}, "run_times": {"this_property": ["r²SCAN single point with electric field gradients (8 atoms, 2,880 k-points, spin-polarised): 1.8 min on 16 vCPUs (Intel Xeon).", "r²SCAN single point with electric field gradients on a coarser k-mesh as a check (8 atoms, 1,512 k-points, spin-polarised): 57 s on 16 vCPUs (Intel Xeon).", "r²SCAN single point (8 atoms, 768 k-points, spin-polarised): 81 s on 16 vCPUs (Intel Xeon).", "Together these used 66 vCPU-minutes."]}}